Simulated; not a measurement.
{"formula": "VPdAsO", "space_group": "P4/nmm", "property": "Bader charges", "method": {"name": "r²SCAN, with Bader's analysis of the density", "program": "our DFT code", "known_error": "In our tests on over 100 crystals, our DFT code's and VASP's mean charges of an element differed by 0.01 e in the median, and by about 0.3 e at most, in perchlorates, where our DFT code's match a calculation with all the electrons."}, "notes": ["A Bader charge is not an oxidation state: in a salt it's usually smaller, and in an alloy it also counts how the atoms share the space.", "Our own script averages the atoms' charges, and gives any maximum of the density on a bond between two like atoms of a non-metal or metalloid to those atoms.", "Electrons between the atoms, as in an electride, count as an atom's unless the density has a maximum there.", "The remaining notes are on the crystal's structure and ground state.", "r²SCAN can give a metal moments that are too large, or that the real one lacks, and can choose the wrong order."], "values": {"mean_charges_e": {"V": 1.65, "Pd": -0.09, "As": -0.31, "O": -1.25}, "mean_basin_volumes_Å3": {"V": 10.8, "Pd": 15.8, "As": 22.4, "O": 11.0}}, "structure": {"origin_choice": 2, "cell": {"a": 3.637, "c": 9.072}, "sites": [["V", "2c", 0.25, 0.25, 0.4008], ["Pd", "2a", 0.75, 0.25, 0], ["As", "2c", 0.25, 0.25, 0.8028], ["O", "2b", 0.75, 0.25, 0.5]], "relaxed_in": "r²SCAN", "starting_structure": "a calculated one from the Open Quantum Materials Database"}, "ground_state": {"method": "r²SCAN", "program": "our DFT code", "energy_above_hull_meV_per_atom": 412, "magnetic_order": "antiferromagnetic"}, "repeats": [{"of": "Bader's analysis", "report": ["The program critic2 divided VASP's r²SCAN density of our DFT code's structure among the atoms by Bader's method.", "Bader charges, in e, as each element's mean: V +1.65, Pd −0.11, As −0.28 and O −1.26."]}], "run_times": {"this_property": ["Our DFT code, r²SCAN single point with Bader charges (16 atoms, 392 k-points, spin-polarised): 44 s on 16 vCPUs (AMD EPYC)."]}}